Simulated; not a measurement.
{"formula": "Rb3TiF7", "space_group": "P4/mbm", "property": "surface energy and band edges", "of": {"face": "(1 0 1)", "terminations": ["half a plane of F, with half a plane of F at 0.84 Å, F at 1.09 Å, RbTi (out of RbTiF) at 1.63 Å and F at 2.17 Å beneath it as cut", "F (out of RbTiF), with half a plane of F at 0.77 Å, Rb at 0.91 Å, Rb at 1.49 Å, half a plane of F at 1.61 Å and F at 1.86 Å beneath it as cut"]}, "method": {"name": "r²SCAN on a slab", "program": "dft"}, "notes": ["The cut isn't flat, but goes round some atoms.", "The cut breaks 27.2 Rb–F (2.77 to 3.02 Å) bonds per nm², for the two new faces together.", "The slab's two sides differ, so its energy and stress are their means, and any pair of numbers is in the order of the terminations.", "The slab is bare and stoichiometric. A learned potential (PET-OMat) chose its cut and starting positions, from which r²SCAN relaxed it, with its middle held.", "The remaining notes are on the crystal's structure and ground state.", "The gap of a halide in r²SCAN is typically 25 to 35% too narrow, by our tests."], "caution": "Some of these results are doubtful; see the notes after them.", "structure": {"cell": {"a": 8.075, "c": 5.949}, "sites": [["Rb", "2a", 0, 0, 0], ["Rb", "4h", 0.1898, 0.6898, 0.5], ["Ti", "2d", 0, 0.5, 0], ["F", "2b", 0, 0, 0.5], ["F", "4g", 0.1636, 0.6636, 0], ["F", "8k", 0.3863, 0.8863, 0.2263]], "relaxed_in": "r²SCAN", "starting_structure": "a measured one from the Crystallography Open Database", "slab": {"atoms": 66, "thickness_A": 14.4, "surface_cell": {"a": 8.08, "b": 10.03, "gamma": 90.0}}}, "values": {"mean_surface_energy_J_per_m2": null, "ionisation_energy_eV": null, "electron_affinity_eV": null}, "ground_state": {"method": "r²SCAN", "program": "dft", "energy_above_hull_meV_per_atom": 7, "magnetic_order": "none"}, "notes_on_the_results": {"notes": ["More than 3.5 Å below the face, neighbouring atoms move 0.6 Å against each other as the slab relaxes, so it may no longer be a piece of this crystal. So its figures are unreliable, and none is given as a value."], "on_the_method": {"known_error": "None applies, since it gives no value."}}, "run_times": {"this_property": ["The learned potential PET-OMat, first guess at the structure, which DFT may not use (22 atoms): 11 s on 4 vCPUs (AMD EPYC).", "The learned potential PET-OMat, screening and relaxations of candidate slabs, 3 runs (at most 128 atoms): from 2.2 min (1 face) to 17 min (14 faces) on 16 vCPUs, summing to 24 min.", "r²SCAN relaxation in a fixed cell, 5 runs (cell with vacuum): from 24 s (44 atoms, 6 k-points, 5 steps) to 45 s (66 atoms, 4 k-points, 7 steps) on 16 vCPUs (AMD EPYC), summing to 3.0 min.", "r²SCAN single point, 6 runs (cell with vacuum): from 20 s (44 atoms, 12 k-points) to 69 s (110 atoms, 6 k-points) on 16 vCPUs (AMD EPYC), summing to 3.4 min.", "r²SCAN single point, 5 runs: from 11 s (22 atoms, 36 k-points) to 53 s (44 atoms, 6 k-points, cell with vacuum) on 4 vCPUs, summing to 2.3 min.", "r²SCAN single point with band energies, 2 runs (66 atoms, cell with vacuum): 54 s (12 k-points, bands at 22 k-points) and 66 s (8 k-points, bands at 18 k-points) on 16 vCPUs (AMD EPYC).", "r²SCAN single point with band energies (22 atoms, 16 k-points, bands at 1 k-point): 11 s on 4 vCPUs (Intel Xeon).", "HSE06 single point (22 atoms, 16 k-points): 17 s on 16 vCPUs (AMD EPYC).", "HSE06 single point, 2 runs (44 atoms, 6 k-points, cell with vacuum): 86 s to 1.8 min each on 16 vCPUs.", "Together these used 9.7 vCPU-hours.", "These runs were for 3 cuts of its faces together."]}}